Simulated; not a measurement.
{"formula": "LaTaO4", "space_group": "P2_1/c", "property": "point defect", "of": {"defect": "La vacancy"}, "method": {"name": "r²SCAN supercell at one k-point, searched from several starting structures in PBEsol, corrected for its size, and set against HSE06's band edges", "program": "VASP 6.6.1, with our DFT code for the band edges and the permittivity, and pydefect 0.10.1 for the correction", "known_error": "This sort of defect wasn't checked systematically, but donors' levels deeper than 0.1 eV were 0.4 eV from measured ones on average, and anion vacancies' 0.6 eV; formation energies were 0.5 eV off for Schottky and Frenkel pairs, nearly all in halides, and a like calculation of neutral oxygen vacancies was 0.8 eV off."}, "notes": ["Charges from +3 to −3 were calculated, in a supercell of 48 atoms whose images lie 9.5 Å apart. There, at one mean-value k-point, away from Γ, VASP relaxed 65 defect structures with PBEsol, and then, with r²SCAN, the best at each charge that the defect held. A relaxation stops, often at its first step in the second functional, once it is predicted to gain under 4 meV more in the first or 8 meV in the second, and that gain is counted. One that runs out of steps may have up to 50 meV left. The size correction (after Kumagai and Oba) uses a static permittivity of 28 to 120 by axis.", "The remaining notes are on the crystal's structure and ground state.", "In a wide-gap oxide of Ti, V, Nb, Ta, Mo or W, the gap in r²SCAN is typically 0 to 15% below the measured edge of absorption, by our tests."], "caution": "Some of these results are doubtful; see the notes after them.", "structure": {"cell": {"a": 7.67, "b": 5.576, "c": 7.822, "beta": 101.4}, "sites": [["La", "4e", 0.1552, 0.2275, 0.4027], ["Ta", "4e", 0.3329, 0.7344, 0.197], ["O", "4e", 0.1183, 0.5171, 0.1686], ["O", "4e", 0.1649, -0.01, 0.1368], ["O", "4e", 0.332, 0.6662, 0.9479], ["O", "4e", 0.4474, 0.083, 0.7894]], "relaxed_in": "r²SCAN", "starting_structure": "a measured one from the Crystallography Open Database"}, "values": {"host_band_gap_eV": 5.03, "stable_charges": null, "transition_levels": [{"charges": "+3/+2", "above_valence_band_eV": 0.38, "below_conduction_band_eV": 4.65}, {"charges": "+2/+1", "above_valence_band_eV": null, "below_conduction_band_eV": null}, {"charges": "+1/-3", "above_valence_band_eV": null, "below_conduction_band_eV": null}], "formation_energy_with_fermi_level_at_valence_band_top_eV": {"+3": null, "+2": null, "+1": null, "0": 5.66, "-1": 7.13, "-2": 8.29, "-3": 9.49}, "formation_energy_with_fermi_level_in_mid_gap_eV": 1.95, "growth_for_these_energies": {"favours_the_defect": "most", "chemical_potentials_from_elements_at_0_K_eV": {"La": -8.49}, "in_equilibrium_with": ["O₂ gas at 1000 K and 1 bar", "solid LaTa₃O₉ (structure by analogy)"]}, "opposite_growth": {"chemical_potentials_from_elements_at_0_K_eV": {"La": -2.51}, "in_equilibrium_with": ["elemental Ta", "solid La₃TaO₇ from the Materials Project"], "adds_to_formation_energy_eV": 5.98}, "unpaired_electrons": {"+3": 0, "+2": 1, "+1": 0, "-3": 0}}, "ground_state": {"method": "r²SCAN", "program": "our DFT code", "energy_above_hull_meV_per_atom": 0, "magnetic_order": "none"}, "notes_on_the_results": {"notes": ["Aligned by the mean electrostatic potential, HSE06's valence-band top lies 0.71 eV below r²SCAN's, and its conduction-band bottom 0.35 eV above r²SCAN's, whose gap is 3.97 eV with the supercell's settings. These values leave out spin–orbit coupling, which narrows the ground state's gap by 0.05 eV. Unless it is said below, a deep level stays put while those edges move, so its depth changes by that edge's shift.", "At a charge of −3, its 8 nearest O (at first 2.37 to 2.82 Å away) move by 0.1 to 0.3 Å outwards. At a charge of +2, with one unpaired electron and 91% of the atoms' spin on three O, one O atom nearby moves 2.6 Å, into the empty site, and then has 2 O at 1.36 Å. At a charge of +3, one O atom nearby moves 2.5 Å, into the empty site, and then has 2 O at 1.46 Å, and 5 atoms have between them formed 3 O–O bonds of 1.46 to 1.49 Å.", "At a charge of −1 it or the atoms near it can rearrange, but the best such structure that was found misses being stable by 0.57 eV where it comes nearest: one O atom nearby moves 1.2 Å, and then has 1 O at 1.50 Å, while one other O atom moves 0.6 Å.", "At a charge of +3, +2, +1, 0 and −1 at least one starting structure didn't settle, or rearranged the whole cell, and is left out. At a charge of −1 or above, the vacancy's holes can bond the anions around it in many ways. So further starting structures brought those anions together, or moved one towards the empty site. The most promising new structures, if any, were also relaxed in r²SCAN, and count where it finds them clearly lower. A still lower one isn't ruled out.", "Where this defect's charge is +3, +2 or +1, an atom has left its site, or a carrier lies some way off, so the defect has no clear centre. The size correction's point charge is then put at whichever of several places, among the defect's parts, makes the correction largest. One point charge describes so extended a defect only roughly, so those energies and their levels are less sure.", "The closed shell at a charge of +1 came out unstable beside a stable open one, from whose structure it wasn't started. So a lower form or spin of it may have been missed, and its energy and levels aren't settled. With the Fermi level at the valence-band top, Ta on La's site and a distant vacancy of Ta together cost 2.3 eV less, so there this vacancy may turn into such a pair.", "These numbers aren't settled, and are only for information. The charges that came out stable are +3, +2 and −3. With the Fermi level at the valence-band top, the formation energy came out at 3.74 eV at a charge of +1. Counted from the valence-band top, the runs put the level (+2/−3) at 1.47 eV.", "O₂ is taken as no richer than at 1000 K and 1 bar, and all else is at 0 K. With the Fermi level less than 1.86 eV below the conduction-band bottom its energy is below zero, so it would form until it had pushed the Fermi level back.", "The size correction reaches 2.2 eV, so the energy at a charge of +3 and −3 is less sure. The level (+3/+2) lies inside r²SCAN's own valence band, and would leave the gap if it moved with that edge to HSE06's. By this method, the last hole at a charge of +3 is bound hardly more deeply, if at all, than one that traps itself in the perfect crystal, which gains 0.70 eV with its self-interaction avoided. So it may belong or pass to the host, and that charge may not be stable. Only the nearest neighbours are listed, so longer bonds may be left out. In such a compound of Ta, HSE06's gap may be too wide as well as too narrow, and the levels' depths err with it. The edges' error also passes into the formation energies of charged states, and of those with a shallow or localised carrier.", "At one or more charges, the potentials at the distant atoms, on which the correction for the supercell's size is aligned, disagree among themselves. So that correction is unusually uncertain there, and the values that it's likeliest to spoil aren't given."]}, "run_times": {"this_property": ["Our DFT code, r²SCAN single point (24 atoms, 32 k-points): 9 s on 4 vCPUs (AMD EPYC 9R45).", "Our DFT code, HSE06 single point with band energies (24 atoms, 18 k-points, bands at 5 k-points): 2.4 min on 16 vCPUs (AMD EPYC).", "Our DFT code, r²SCAN single point with band energies (24 atoms, 54 k-points, bands at 4 k-points): 18 s on 4 vCPUs (Intel Xeon Platinum 8488C).", "Our DFT code, r²SCAN DFPT Γ-point phonons, permittivity and Born charges with their ground state (24 atoms, 32 k-points, further k-points of its own for the field's response): 7.3 min on 4 vCPUs (Intel Xeon Platinum 8488C).", "Our DFT code, r²SCAN DFPT Γ-point phonons with their ground state (24 atoms, 120 k-points): 90 s on 16 vCPUs (AMD EPYC).", "pydefect, finite-size charge corrections, 82 runs: 2 to 4 s each on 4 vCPUs, summing to 3.4 min.", "Its runs, timed or not, include those on the perfect crystal, and any on an element, but not those behind its hull of competing phases."]}}